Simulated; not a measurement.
{"formula": "Zn4Si2O7(OH)2·H2O", "space_group": "Imm2", "property": "Bader charges", "method": {"name": "r²SCAN, with Bader's analysis of the density", "program": "our DFT code", "known_error": "In our tests on over 100 crystals, our DFT code's and VASP's mean charges of an element differed by 0.01 e in the median, and by about 0.3 e at most, in perchlorates, where our DFT code's match a calculation with all the electrons."}, "notes": ["Sites are numbered by element in the order of the structure's list, and are given only where an element's atoms differ by 0.05 e or more.", "A Bader charge is not an oxidation state: in a salt it's usually smaller, and in an alloy it also counts how the atoms share the space.", "Our own script averages the atoms' charges, and gives any maximum of the density on a bond between two like atoms of a non-metal or metalloid to those atoms.", "The remaining notes are on the crystal's structure and ground state.", "The gap in r²SCAN is typically 20 to 30% too narrow, by our tests."], "values": {"mean_charges_e": {"Zn": 1.37, "H": 0.6, "Si": 3.33, "O": -1.45}, "charges_of_unlike_sites_e": {"O1": -1.7, "O2": -1.23, "O3": -1.26, "O4": -1.52, "O5": -1.52}, "mean_basin_volumes_Å3": {"Zn": 10.9, "H": 2.4, "Si": 2.8, "O": 17.1}}, "structure": {"cell": {"a": 8.423, "b": 10.719, "c": 5.089}, "sites": [["Zn", "8e", 0.2029, 0.1623, 0], ["H", "4c", 0.3778, 0, 0.1736], ["H", "4c", 0.411, 0, 0.6481], ["Si", "4d", 0, 0.1465, 0.507], ["O", "2a", 0, 0, 0.5937], ["O", "2b", 0, 0.5, 0.027], ["O", "4c", 0.3041, 0, 0.0277], ["O", "4d", 0, 0.165, 0.1911], ["O", "8e", 0.16, 0.2061, 0.6343]], "relaxed_in": "r²SCAN", "starting_structure": "a calculated one from the Materials Project"}, "ground_state": {"method": "r²SCAN", "program": "our DFT code", "energy_above_hull_meV_per_atom": 14, "magnetic_order": "none"}, "notes_on_the_results": {"notes": ["The remaining notes are on the crystal's structure and ground state.", "The crystal's relaxation began in space group Pnn2 with 40 atoms in the primitive cell, and ended within 0.03 Å of the higher symmetry of space group Imm2."]}, "run_times": {"this_property": ["Our DFT code, r²SCAN single point with Bader charges (20 atoms, 192 k-points): 40 s on 4 vCPUs (AMD EPYC)."]}}